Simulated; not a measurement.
{"material": "amorphous Sb₂₉Ge₂₀Te₄₄Se₇", "family": "infrared chalcogenide glasses", "design": {"base": "Te", "second": "Se", "second_percent": 7, "third": "Sb", "third_percent": 29, "fourth": "Ge", "fourth_percent": 20}, "nominal_atomic_percent": {"Ge": 20.0, "Sb": 29.0, "Se": 7.0, "Te": 44.0}, "method": "One cell of this glass, which learned potentials quenched from the melt and DFT then relaxed. One cell's values scatter about the glass's. The melts were cooled under a load, which was chosen to bring six trial glasses near their measured densities. So fast a quench leaves more disorder than a real glass has, and the composition may really crystallise or unmix. The cells were relaxed in r²SCAN+rVV10 at one k-point, without spin, first by VASP and then more tightly by our DFT code, which moved this cell's atoms by up to 0.89 Å. The density, the neighbours, the spectrum and HSE06's levels are our DFT code's, of the cells as it left them. The moduli, the formation energy and any dielectric constant are VASP's, of the cells as VASP had left them. A cell counts as relaxed if no force is over 0.15 eV/Å. A learned potential proposes how the ions follow a strain or a field, and directions in which it slides are pinned. That can leave one cell's modulus a fifth too high. The moduli are Voigt's averages, an upper bound. Neighbours are counted within 0.4 Å of the sum of their covalent radii but not across four-membered rings, and their means are over the atoms. The mean bond length averages each kind of bond's median. The formation energy is from the elements' crystals and molecules, whose runs had their own cutoff and k-meshes, with no correction. The electrons' responses are plain r²SCAN's. The spectrum is our DFT code's, of independent electrons on a 2×2×2 mesh, with the empty bands raised by HSE06's shift. Tauc's line is fitted where α is 100,000 to 400,000 per cm. The index is at 1550 nm, from that spectrum alone. The index leaves out the defects' absorption, below the Tauc gap or under 0.25 eV in r²SCAN. A nearly gapless cell's index can be a fifth from the others'. In plain r²SCAN this cell's gap is 0.62 eV at Γ, but 0.46 eV on the spectrum's mesh, so a gap at Γ overstates its band gap.", "check_against_measurements": {"summary": "Against measurements on chalcogenide films and glasses, this method's mean error, and its root-mean-square error in a change, were: density 3% low and 4% (32 cases, and 1 with no value); Young's modulus 14% low and 20% (32 cases); index 7% high and 11% (18 cases); dielectric constant κ 4% high and 24% (8 cases, and 2 with no value); Tauc gap 22% low and 29% (27 cases). Over amorphous materials of all sorts, they were 1% high and 2% for 50 bond lengths, and 1% high and 13% for 53 coordination numbers. Between like materials the Tauc gap did no better than predicting no change. There were too few cases to judge dielectric constant κ. No formation energy or thermal conductivity was compared. The check didn't have our DFT code's relaxation, spectra and levels, so the errors with those are untested.", "properties": {"density": {"bar": "met", "least_change_taken_as_resolved": "10%"}, "Young's modulus": {"bar": "missed, with an error in a change of 20%, against a bar of 13% and 44% for predicting no change", "least_change_taken_as_resolved": "22%"}, "refractive index": {"bar": "missed, with an error in a change of 11%, against a bar of 3.5% and 22% for predicting no change", "least_change_taken_as_resolved": "13%"}, "mean bond length": {"bar": "missed, with an error in a change of 2.7% among films, against a bar of 2% and 22% for predicting no change", "least_change_taken_as_resolved": "4%"}, "mean coordination number": {"bar": "missed, with an error in a change of 13% (15% among films), against a bar of 10% and 69% for predicting no change", "least_change_taken_as_resolved": "17%"}}, "failed": {"Tauc gap, between like materials": "an error in a change of 29%, against a bar of 9% and 24% for predicting no change"}}, "atoms_in_the_cell": {"Ge": 20, "Sb": 30, "Se": 7, "Te": 45}, "density_g_per_cm3": 5.676, "youngs_modulus_gpa": null, "mean_coordination": 2.765, "mean_bond_length_angstrom": 2.766, "formation_energy_ev_per_atom": 0.014, "refractive_index": 4.957, "tauc_gap_ev": 0.589, "bulk_modulus_gpa": null, "shear_modulus_gpa": null, "hse06_gap_between_levels_at_gamma_ev": 0.862, "failures": ["It gave no response to a field. As VASP had left it, its gap in r²SCAN is under 0.25 eV on the spectrum's finer mesh, which is too narrow for a finite field, and its response is left out."], "structure_from_the_learned_potential": {"cubic_cell_side_angstrom": 14.872, "positions_angstrom": {"Ge": [[7.509, 2.173, 8.708], [5.429, 3.578, 8.167], [2.497, 9.054, 12.623], [0.452, 2.849, 14.094], [0.967, 1.171, 7.134], [11.115, 7.007, 9.368], [4.474, 14.454, 2.462], [6.339, 9.752, 12.431], [0.892, 13.303, 4.002], [4.454, 6.879, 0.043], [0.7, 7.969, 6.67], [10.238, 10.924, 10.855], [8.214, 2.375, 11.085], [13.647, 3.46, 10.577], [2.582, 12.718, 8.893], [5.87, 13.999, 9.881], [9.505, 9.146, 4.403], [7.048, 5.946, 11.071], [14.667, 9.593, 3.647], [7.193, 12.151, 0.295]], "Sb": [[11.783, 1.575, 8.052], [4.107, 7.877, 8.832], [10.06, 7.775, 13.369], [2.919, 14.274, 0.275], [6.593, 2.541, 13.213], [8.172, 14.394, 8.528], [3.791, 3.637, 2.057], [11.618, 2.942, 12.727], [14.422, 5.85, 5.501], [11.544, 12.064, 7.783], [11.796, 6.084, 3.128], [8.509, 2.166, 4.882], [13.099, 14.249, 4.708], [0.427, 11.191, 0.588], [3.281, 8.481, 6.018], [8.135, 5.011, 13.906], [4.668, 9.288, 1.207], [5.884, 11.445, 6.746], [3.119, 1.181, 11.37], [12.214, 5.416, 0.35], [9.243, 13.746, 2.906], [3.055, 2.173, 14.482], [1.9, 4.172, 5.836], [13.555, 9.095, 11.832], [10.219, 13.553, 13.835], [14.225, 14.746, 10.34], [0.226, 7.442, 9.282], [1.501, 2.482, 3.451], [8.016, 6.084, 5.56], [10.149, 3.347, 0.374]], "Se": [[13.253, 10.898, 2.26], [10.595, 14.512, 6.804], [14.193, 9.823, 5.947], [11.9, 12.798, 10.317], [9.58, 11.837, 1.118], [0.698, 2.155, 9.46], [12.1, 6.836, 11.836]], "Te": [[4.575, 7.379, 12.277], [3.088, 11.754, 6.324], [3.864, 0.408, 8.636], [5.976, 3.277, 5.464], [14.734, 7.097, 2.887], [13.158, 5.194, 8.492], [9.094, 4.506, 3.309], [0.406, 14.213, 1.515], [10.337, 8.184, 2.098], [8.285, 12.362, 12.171], [11.639, 10.244, 13.572], [0.063, 13.519, 7.741], [7.309, 9.277, 0.053], [4.894, 3.763, 11.336], [8.985, 11.107, 8.334], [2.269, 5.64, 0.563], [10.448, 7.491, 6.199], [2.935, 0.224, 4.619], [8.448, 8.412, 11.085], [9.485, 4.663, 10.905], [9.551, 3.375, 7.388], [6.516, 6.161, 8.378], [0.481, 8.341, 14.208], [2.495, 5.62, 9.065], [8.288, 0.27, 0.316], [11.678, 0.278, 2.436], [3.842, 5.926, 4.818], [5.295, 14.501, 12.404], [5.841, 12.244, 2.852], [2.108, 10.585, 2.811], [6.102, 1.563, 2.276], [1.815, 9.862, 10.194], [6.939, 8.525, 4.491], [13.513, 2.033, 5.743], [10.47, 11.568, 4.71], [5.383, 11.446, 9.585], [13.614, 0.967, 13.338], [14.069, 3.55, 1.45], [3.677, 10.987, 13.997], [6.578, 14.141, 6.237], [12.525, 9.296, 9.013], [0.456, 4.709, 12.26], [1.466, 13.546, 11.802], [6.377, 5.588, 1.246], [10.322, 0.801, 11.405]]}}, "structure_relaxed_by_dft": {"cubic_cell_side_angstrom": 14.941, "positions_angstrom": {"Ge": [[7.63, 2.017, 8.639], [5.514, 3.443, 8.185], [2.55, 9.278, 12.373], [0.266, 2.813, 14.293], [1.148, 1.262, 7.217], [11.173, 6.854, 9.643], [4.511, 14.709, 2.519], [6.328, 9.801, 12.55], [0.952, 13.349, 3.956], [4.294, 6.965, 14.835], [0.97, 8.064, 6.74], [10.141, 10.551, 11.11], [8.305, 2.151, 11.037], [13.667, 3.289, 10.726], [2.83, 12.77, 8.853], [6.135, 14.382, 9.951], [9.358, 9.261, 4.382], [6.964, 5.696, 11.029], [14.787, 9.728, 3.705], [7.124, 12.478, 0.422]], "Sb": [[11.743, 1.797, 7.99], [4.395, 7.847, 8.679], [9.759, 7.712, 13.534], [2.985, 14.426, 0.333], [6.643, 2.341, 13.142], [8.629, 14.41, 8.491], [3.668, 3.762, 1.89], [11.655, 2.843, 12.792], [14.561, 6.017, 5.625], [12.188, 11.632, 8.186], [11.561, 6.064, 3.311], [8.401, 2.227, 4.75], [13.315, 14.261, 4.799], [14.852, 11.333, 0.511], [3.512, 8.498, 5.933], [8.229, 5.14, 13.774], [4.691, 9.337, 1.079], [6.114, 11.369, 7.086], [2.973, 1.195, 11.245], [12.198, 5.445, 0.528], [9.283, 13.735, 3.136], [2.886, 2.254, 14.482], [1.97, 4.302, 5.758], [12.93, 9.641, 11.797], [10.38, 13.363, 14.191], [14.297, 14.639, 10.264], [0.443, 7.552, 9.357], [1.472, 2.585, 3.435], [7.375, 6.305, 5.2], [10.094, 3.475, 0.334]], "Se": [[13.279, 11.27, 2.72], [10.83, 14.598, 6.907], [14.797, 10.106, 6.023], [12.615, 12.453, 10.641], [9.422, 11.796, 1.344], [0.79, 2.224, 9.525], [11.977, 7.046, 12.047]], "Te": [[4.539, 7.473, 12.236], [3.433, 11.757, 6.336], [3.975, 0.447, 8.643], [5.831, 2.999, 5.535], [14.535, 7.186, 3.05], [13.277, 5.205, 8.838], [8.849, 4.605, 3.174], [0.426, 14.342, 1.514], [10.469, 8.333, 2.177], [8.521, 12.286, 12.348], [12.13, 10.377, 14.364], [0.321, 13.636, 7.733], [7.337, 9.229, 0.026], [4.968, 3.812, 11.451], [9.47, 11.079, 8.594], [2.073, 5.867, 0.558], [9.792, 7.492, 6.23], [2.891, 0.347, 4.632], [8.379, 8.412, 11.155], [9.477, 4.483, 10.89], [9.502, 3.475, 7.235], [6.688, 6.018, 8.296], [0.35, 8.65, 13.548], [2.694, 5.66, 8.996], [8.369, 0.128, 0.402], [11.744, 0.129, 2.57], [3.837, 6.023, 4.552], [5.306, 14.724, 12.526], [5.818, 12.484, 2.902], [1.974, 10.414, 2.403], [6.12, 1.738, 2.166], [2.088, 10.003, 9.888], [6.763, 8.899, 4.138], [13.684, 2.0, 5.813], [10.241, 11.587, 5.062], [5.568, 11.774, 9.868], [13.601, 0.886, 13.484], [13.974, 3.519, 1.599], [3.656, 11.057, 13.976], [6.761, 14.048, 6.451], [12.677, 8.823, 8.42], [0.168, 4.684, 12.488], [1.521, 13.643, 11.778], [6.269, 5.574, 0.955], [10.405, 0.616, 11.593]]}}, "structure_as_vasp_had_left_it": {"cubic_cell_side_angstrom": 14.927, "positions_angstrom": {"Ge": [[7.543, 2.129, 8.776], [5.482, 3.599, 8.336], [2.588, 9.21, 12.484], [0.372, 2.763, 14.264], [1.029, 1.175, 7.177], [11.219, 6.937, 9.519], [4.634, 14.554, 2.624], [6.487, 9.811, 12.413], [0.981, 13.294, 4.094], [4.378, 6.923, 14.86], [0.761, 8.023, 6.661], [10.277, 10.965, 10.87], [8.277, 2.332, 11.153], [13.644, 3.341, 10.697], [2.653, 12.783, 9.005], [5.963, 14.254, 10.004], [9.404, 9.209, 4.372], [7.176, 5.958, 11.14], [14.668, 9.609, 3.646], [7.175, 12.269, 0.327]], "Sb": [[11.718, 1.599, 8.015], [4.245, 7.938, 8.73], [10.199, 7.919, 13.442], [3.145, 14.341, 0.385], [6.709, 2.645, 13.307], [8.312, 14.427, 8.548], [3.773, 3.724, 2.057], [11.688, 2.889, 12.901], [14.513, 5.866, 5.547], [11.627, 12.084, 7.751], [11.621, 6.045, 3.265], [8.289, 2.063, 4.813], [13.251, 14.255, 4.727], [0.341, 11.262, 0.589], [3.338, 8.552, 5.945], [8.225, 5.139, 13.916], [4.729, 9.336, 1.09], [5.955, 11.429, 6.969], [3.104, 1.312, 11.469], [12.226, 5.401, 0.482], [9.299, 13.753, 2.898], [3.007, 2.198, 14.587], [1.978, 4.229, 5.785], [13.69, 9.207, 11.693], [10.267, 13.597, 13.882], [14.293, 14.788, 10.345], [0.314, 7.465, 9.288], [1.486, 2.522, 3.451], [7.478, 6.236, 5.321], [10.099, 3.415, 0.429]], "Se": [[13.253, 10.953, 2.302], [10.618, 14.536, 6.752], [14.318, 9.9, 5.956], [12.003, 12.803, 10.279], [9.559, 11.832, 1.105], [0.704, 2.168, 9.503], [12.232, 6.91, 11.922]], "Te": [[4.559, 7.416, 12.237], [3.18, 11.678, 6.397], [3.877, 0.486, 8.767], [5.84, 3.141, 5.658], [14.584, 7.073, 2.961], [13.278, 5.178, 8.697], [8.893, 4.482, 3.313], [0.564, 14.173, 1.56], [10.348, 8.2, 2.109], [8.314, 12.433, 12.174], [11.832, 10.347, 13.551], [0.139, 13.599, 7.782], [7.381, 9.294, 14.911], [4.93, 3.861, 11.505], [9.07, 11.118, 8.354], [2.199, 5.695, 0.619], [9.946, 7.469, 6.229], [2.927, 0.27, 4.684], [8.564, 8.458, 11.104], [9.605, 4.588, 10.971], [9.554, 3.358, 7.368], [6.663, 6.186, 8.423], [0.599, 8.319, 13.912], [2.609, 5.685, 9.007], [8.343, 0.211, 0.36], [11.786, 0.154, 2.438], [3.827, 6.001, 4.616], [5.286, 14.674, 12.529], [5.916, 12.288, 2.918], [2.054, 10.366, 2.66], [6.271, 1.616, 2.426], [1.906, 9.978, 10.027], [6.803, 8.812, 4.204], [13.579, 1.983, 5.766], [10.555, 11.488, 4.711], [5.376, 11.671, 9.782], [13.642, 0.857, 13.476], [14.019, 3.462, 1.565], [3.675, 11.075, 14.003], [6.505, 14.18, 6.435], [12.538, 9.243, 8.897], [0.354, 4.61, 12.419], [1.48, 13.634, 11.805], [6.329, 5.624, 1.14], [10.397, 0.763, 11.503]]}}, "electronic_dielectric_constant": null, "notes_on_the_results": {"why_null": "Values of youngs_modulus_gpa, bulk_modulus_gpa and shear_modulus_gpa that aren't known to be sound are left out."}, "run_times": ["melt and quench on a learned NEP in LAMMPS, and an anneal on PET-MAD-S 1.6, 6 runs (98 to 102 atoms): 990 to 1,263 s each on 4 vCPUs (AMD EPYC).", "r²SCAN+rVV10 relaxation in our DFT code, 6 runs (98 to 102 atoms): 95 to 246 s each on 8 vCPUs (AMD EPYC).", "r²SCAN optical spectrum and HSE06 levels in our DFT code, 6 runs (98 to 102 atoms): 132 to 306 s each on 16 vCPUs (AMD EPYC, Intel Xeon)."]}